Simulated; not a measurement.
{"formula": "ScCl3", "space_group": "R-3", "property": "relaxed structure and ground state", "method": {"name": "BEEF-vdW", "program": "VASP 6.6.1", "in_general": "The crystal is relaxed with density functional theory in VASP, a plane-wave PAW code, using BEEF-vdW, a nonlocal van der Waals functional that was trained on molecules, solids and surfaces, with spin. DFT starts from a learned potential's guess (PET-MAD or PET-OMat) where that lies near the starting structure, and from the starting structure too where the guess goes far. A few collinear magnetic orders are tried wherever a moment survives, and the relaxation keeps the starting symmetry unless such an order lowers it. All this is at 0 K, for perfectly ordered crystals, without zero-point energy, spin–orbit coupling or a Hubbard U. VASP gives the energies, forces and stresses, and our own optimiser moves the atoms and the cell, with the stress corrected for the finite cutoff."}, "values": {"volume_Å3_per_atom": 28.17, "density_g_per_cm3": 2.23, "formation_energy_eV_per_atom": -2.291, "band_gap_eV": 3.78, "least_direct_gap_eV": 3.87, "magnetic_order": "none"}, "structure": {"cell": {"a": 6.491, "c": 18.529}, "sites": [["Sc", "6c", 0, 0, 0.1666], ["Cl", "18f", -0.0003, 0.3624, 0.5768]], "relaxed_in": "BEEF-vdW", "starting_structure": "a measured one from the Crystallography Open Database", "before_relaxation": {"space_group": "R-3", "cell": {"a": 6.378, "c": 17.79}, "sites": [["Sc", "6c", 0, 0, 0.1667], ["Cl", "18f", 0.001, 0.3457, 0.5791]]}}, "measured": ["Measured at 293 K: a = 6.378 Å and c = 17.790 Å (Acta Chemica Scandinavica, 1994; COD 1558410). The relaxed volume is 7.9% larger. In the measured cell, the relaxed fractional coordinates put every atom within 0.12 Å of its measured place."], "notes_on_the_results": {"notes": ["Relaxed ScCl₃: space group R-3, 8 atoms in the primitive cell, 28.17 Å³ per atom, 2.23 g/cm³", "Neighbours: Sc has 6 Cl at 2.52 Å [ScCl₆ octahedron, angles 84 to 94°]. Cl has 2 Sc at 2.52 Å (96° apart). The shortest Sc–Sc distance is 3.75 Å.", "The strongest bonds, judged by their lengths, form layers, and the shortest contact between those is Cl–Cl at 3.92 Å.", "Formation energy: −2.291 eV per atom, from hcp Sc (space group P6_3/mmc, ferromagnetic in BEEF-vdW, unlike the real metal) and Cl₂ molecules.", "Magnetism: no moments survive from a start with parallel spins.", "Band gap (BEEF-vdW): 3.78 eV, indirect, from a point near k = (0.23, −0.1, 0.02) to a point near k = (0.57, −0.29, 0.2). The least direct gap is 3.87 eV, at a point near k = (0.42, −0.22, 0.17). Here k is in the reciprocal axes of the conventional cell."]}, "run_times": {"this_calculation": ["VASP, BEEF-vdW single point (8 atoms, 25 k-points, spin-polarised, light settings): 98 s on 16 vCPUs (AMD EPYC).", "The learned potential PET-OMat, finite-difference Hessian to precondition DFT's relaxation, 2 runs (8 atoms): 10 to 12 s each on 4 vCPUs (AMD EPYC).", "VASP, BEEF-vdW relaxation, 2 runs (8 atoms): 2.6 min (25 k-points, 4 steps) and 3.4 min (98 k-points, 3 steps) on 16 vCPUs (AMD EPYC).", "VASP, BEEF-vdW single point with band energies (8 atoms, 50 k-points, bands at 133 k-points): 2.4 min on 16 vCPUs (AMD EPYC).", "Together these used 2.7 vCPU-hours."]}}